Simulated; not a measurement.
{"material": "amorphous SiO₂/largely crystalline HfO₂ with an oxide layer of Ga, at 10.9×10¹⁴ cations/cm²", "family": "thinner and thicker dipole layers between amorphous silica and largely crystalline hafnia", "design": {"dopant": "Ga", "codopant": null, "share": 50, "cations": 12}, "added_cations_1e14_per_cm2": {"Ga": 10.88}, "method": "Learned potentials made this structure. NEP89 quenched the two films, and PET-MAD relaxed them, and then, with every mass set to 25 u, melted the middle of the stack at 5000 K, held it at 3200 K for 4.5 ps, cooled it to 1400 K in 9 ps and then to 100 K, and relaxed it. r²SCAN at 500 eV (PAW, Γ point, dipole correction) then relaxed it for up to 12 steps, towards 0.12 eV/Å. Atoms tagged 0 stayed where the potentials put them, and those tagged 2 moved as one body. The undoped stacks' and crystalline oxides' values were calculated beforehand in the DFT code, with the same PAW files. A threshold shift is the vacuum step of a blank, which is the same stack with a layer of HfO₂, less this stack's. The blank's layer has as many cations as this one. What HSE06 adds to the blank is taken from a blank with eight. No cell was tested for whether bonds still join the silica to the hafnia.", "check_against_measurements": "At this dose the method failed its check. With La, Al and Y, mean shifts from the blank were 0.37 V off, where predicting no shift gives 0.29, though the three came out in the measured order. From the stack with no layer, which wasn't the check's zero, they were 0.20 V off. The measured values were interpolated or scaled from other doses, and the other elements and quantities are unchecked at this one. No measured shift was compared for Ga.", "limits": "There is no silicon channel, gate metal or fixed charge, and the layer was put at the interface by hand. The potentials have no explicit long-range electrostatics. PET-MAD's energies favour large dipoles more than r²SCAN's do, so it probably exaggerates differences between layers. The slab's free faces can set its gap. The melt's height is fixed by an assumed volume for each oxide, which the added thickness mostly repeats.", "note": "This is one small glass. Its step scatters from glass to glass by 0.6 to 1.2 V, depending on the layer, so only the mean of many is a prediction. A state's shares are as the DFT code divides it among the atoms, and another division would give other shares.", "zero_of_the_shifts": "The blank only adds HfO₂ to HfO₂, which should shift nothing, yet its vacuum step lies 0.41 ± 0.05 V from that of the stack with no layer, for an unknown cause. So the zero of these shifts is unsure by about that much, and those from the blank were mostly more negative than the measured ones.", "threshold_shift_of_all_cells_V": {"mean": 0.132, "standard_error": 0.076, "cells": 128, "mean_from_the_stack_with_no_layer": 0.542}, "r2SCAN": {"vacuum_step_hafnia_less_silica_eV": -2.241, "slab_gap_eV": 3.221, "highest_filled_state_shares": {"O": 0.95, "Si": 0.03, "Hf": 0.0, "Ga": 0.02}, "lowest_empty_state_shares": {"O": 0.55, "Si": 0.02, "Hf": 0.08, "Ga": 0.35}, "threshold_shift_V": -0.01, "largest_force_left_eV_per_angstrom": 0.095, "dopants": {"Ga": {"effective_coordination_number": 4.15, "oxygen_bond_angstrom": 1.878, "share_of_its_oxygens_on_Si": 0.53, "share_of_its_oxygens_on_Hf": 0.34}}, "Si_O_Si_bridges": 40, "oxygens_on_one_Si": 16, "O_O_bonds": 0}, "structure_from_the_learned_potentials": {"cell_angstrom": [10.5, 10.5, 30.0], "elements": "O O O O O Si Si Si Si O Si Si O O O O O O O O Si Si O O Si Si O O O O Si O O Si Si O O Si O O Si Si Si Si O Si O O O O O O Si Si O O O Si O O O O O Si O O O O O Si O O Hf O Hf Hf Hf Hf O O O O O O O O O O O Hf O O O O O O O O O O O O O O Hf Hf Hf O O O O O Hf Hf Hf O O O O O Hf Hf Hf Hf Hf Hf O Hf O Hf Hf O O O O O Hf Hf O O Hf O O O Ga Ga O O O Ga O O O O O Ga O O O Ga O O Ga Ga O Ga O Ga O O Ga Ga Ga O", "tags": "011010011110010011100101011000111100001111111011100001110000000000111001221111211121211221222121121212211212212121211212122122221122111121222112111111111111111111111111111111", "positions_angstrom": [[1.5, 6.109, 8.829], [9.83, 2.12, 12.313], [0.482, 9.56, 12.463], [9.453, 1.032, 5.502], [6.933, 6.531, 13.916], [4.208, 8.184, 6.507], [9.647, 2.476, 6.297], [9.036, 5.883, 11.304], [0.368, 8.173, 11.657], [1.234, 1.689, 15.801], [7.351, 4.144, 9.792], [3.072, 6.487, 8.696], [7.533, 4.379, 8.198], [9.447, 4.805, 12.421], [8.498, 3.562, 5.883], [2.8, 2.696, 7.821], [2.021, 1.532, 10.023], [1.276, 3.652, 11.786], [4.36, 7.847, 12.604], [9.347, 2.106, 7.86], [7.524, 4.675, 6.612], [10.447, 3.559, 12.705], [7.769, 8.031, 7.941], [3.664, 3.131, 11.029], [6.704, 9.218, 7.97], [0.178, 6.91, 9.135], [4.58, 5.692, 14.72], [3.265, 4.152, 5.737], [8.193, 6.123, 6.227], [9.105, 8.671, 5.701], [2.291, 2.43, 11.368], [5.829, 2.998, 12.649], [9.274, 0.638, 10.006], [6.861, 1.389, 15.965], [9.963, 10.041, 6.013], [0.976, 9.902, 5.494], [5.645, 8.907, 6.786], [2.952, 1.328, 8.686], [6.632, 0.037, 17.009], [2.356, 1.458, 12.652], [3.501, 5.953, 15.968], [3.338, 7.797, 11.349], [8.73, 1.622, 11.2], [5.086, 3.732, 11.442], [7.562, 5.507, 10.742], [2.338, 2.895, 6.264], [5.101, 0.359, 11.587], [3.646, 6.764, 10.167], [5.851, 3.658, 10.003], [3.351, 7.867, 7.86], [0.69, 3.065, 6.132], [9.98, 10.101, 7.636], [4.397, 5.188, 6.375], [4.787, 10.186, 10.187], [5.864, 9.211, 9.416], [4.884, 5.257, 11.819], [5.934, 4.643, 6.172], [2.359, 10.478, 6.109], [3.961, 5.355, 7.943], [3.424, 9.337, 5.687], [2.252, 0.192, 7.741], [2.692, 1.472, 5.514], [4.458, 0.77, 8.949], [8.807, 7.499, 6.834], [10.143, 7.243, 7.697], [4.354, 6.725, 5.76], [0.298, 8.255, 10.029], [8.318, 2.994, 10.399], [3.652, 10.243, 16.898], [9.003, 0.622, 8.417], [7.481, 0.161, 7.987], [1.832, 7.473, 11.939], [3.927, 4.938, 24.077], [5.077, 3.187, 24.502], [8.07, 8.482, 20.257], [5.669, 3.116, 18.786], [0.203, 6.69, 19.208], [0.358, 9.934, 18.895], [10.327, 3.196, 24.506], [1.445, 10.157, 20.766], [4.486, 8.44, 18.832], [1.019, 1.433, 18.886], [2.635, 3.194, 24.453], [6.836, 4.899, 18.663], [5.398, 4.938, 22.688], [9.354, 5.081, 18.836], [1.514, 6.698, 20.867], [5.396, 8.44, 22.686], [10.324, 10.196, 24.501], [4.913, 10.461, 18.549], [7.882, 10.194, 24.452], [7.924, 8.444, 22.494], [5.398, 1.441, 22.683], [6.322, 1.267, 19.221], [2.632, 10.191, 24.449], [8.58, 2.586, 18.524], [6.98, 8.025, 18.505], [2.676, 1.446, 22.494], [0.6, 9.626, 16.768], [2.674, 8.445, 22.489], [10.106, 3.774, 16.837], [5.074, 10.19, 24.498], [5.072, 6.688, 24.501], [0.363, 6.538, 17.181], [5.407, 6.586, 19.076], [1.262, 10.196, 22.976], [2.566, 1.36, 20.317], [7.925, 4.942, 22.496], [10.323, 6.693, 24.502], [6.914, 10.073, 20.893], [7.88, 6.697, 24.452], [9.244, 10.455, 19.999], [6.516, 3.19, 22.976], [7.974, 1.49, 20.349], [1.266, 3.197, 22.978], [6.704, 6.669, 20.738], [9.23, 6.755, 20.675], [7.927, 1.446, 22.495], [0.088, 3.684, 14.332], [7.884, 3.194, 24.453], [2.743, 5.031, 20.425], [3.925, 8.439, 24.074], [9.175, 8.443, 24.08], [8.091, 4.973, 20.434], [6.512, 6.69, 22.977], [9.178, 4.943, 24.08], [2.631, 6.695, 24.445], [3.93, 1.44, 24.077], [1.757, 3.179, 20.808], [0.037, 3.285, 19.092], [6.513, 10.192, 22.976], [0.147, 8.445, 22.69], [3.941, 10.313, 20.361], [6.708, 3.287, 20.754], [4.004, 6.704, 20.548], [2.807, 9.805, 14.499], [9.179, 1.445, 24.081], [3.008, 8.461, 20.381], [0.148, 1.449, 22.69], [2.676, 4.94, 22.492], [1.261, 6.694, 22.973], [7.776, 5.462, 16.098], [6.262, 2.682, 16.854], [0.146, 4.944, 22.688], [2.118, 10.236, 12.839], [4.038, 8.857, 15.623], [9.48, 7.314, 12.036], [1.362, 4.901, 18.994], [4.369, 4.537, 19.411], [5.288, 6.37, 13.068], [2.913, 7.449, 15.896], [7.704, 0.781, 12.051], [8.617, 8.234, 15.773], [10.388, 6.593, 14.753], [9.552, 8.377, 18.733], [10.45, 7.992, 16.192], [1.622, 8.343, 18.958], [4.736, 5.918, 17.137], [3.387, 9.318, 10.688], [8.271, 4.214, 17.429], [5.742, 8.111, 15.829], [8.429, 1.656, 15.651], [10.098, 2.33, 15.558], [6.142, 1.229, 12.822], [3.917, 1.85, 18.85], [0.578, 5.126, 15.845], [2.366, 4.852, 16.008], [7.198, 8.794, 16.793], [9.869, 5.788, 9.942], [6.046, 0.95, 14.651], [2.011, 0.148, 16.004], [8.575, 6.623, 14.647], [6.099, 6.176, 15.716], [9.415, 3.241, 20.756]]}, "structure_after_r2SCAN": {"cell_angstrom": [10.5, 10.5, 30.0], "elements": "O O O O O Si Si Si Si O Si Si O O O O O O O O Si Si O O Si Si O O O O Si O O Si Si O O Si O O Si Si Si Si O Si O O O O O O Si Si O O O Si O O O O O Si O O O O O Si O O Hf O Hf Hf Hf Hf O O O O O O O O O O O Hf O O O O O O O O O O O O O O Hf Hf Hf O O O O O Hf Hf Hf O O O O O Hf Hf Hf Hf Hf Hf O Hf O Hf Hf O O O O O Hf Hf O O Hf O O O Ga Ga O O O Ga O O O O O Ga O O O Ga O O Ga Ga O Ga O Ga O O Ga Ga Ga O", "tags": "011010011110010011100101011000111100001111111011100001110000000000111001221111211121211221222121121212211212212121211212122122221122111121222112111111111111111111111111111111", "positions_angstrom": [[1.5, 6.109, 8.829], [9.944, 2.043, 12.233], [0.642, 9.505, 12.44], [9.453, 1.032, 5.502], [7.15, 6.286, 13.637], [4.208, 8.184, 6.507], [9.647, 2.476, 6.297], [9.059, 5.829, 11.295], [0.437, 8.109, 11.688], [1.494, 1.416, 15.625], [7.42, 4.079, 9.777], [3.072, 6.487, 8.696], [7.533, 4.379, 8.198], [9.491, 4.73, 12.405], [8.498, 3.562, 5.883], [2.8, 2.696, 7.821], [1.996, 1.456, 10.0], [1.332, 3.656, 11.633], [4.487, 7.694, 12.591], [9.347, 2.106, 7.86], [7.524, 4.675, 6.612], [10.541, 3.494, 12.584], [7.769, 8.031, 7.941], [3.705, 3.021, 10.882], [6.704, 9.218, 7.97], [0.176, 6.902, 9.133], [4.791, 5.415, 14.447], [3.265, 4.152, 5.737], [8.193, 6.123, 6.227], [9.105, 8.671, 5.701], [2.319, 2.388, 11.306], [5.764, 2.978, 12.651], [9.312, 0.58, 9.987], [7.176, 1.098, 15.772], [9.963, 10.041, 6.013], [0.976, 9.902, 5.494], [5.645, 8.907, 6.786], [2.952, 1.328, 8.686], [6.934, -0.257, 16.772], [2.373, 1.437, 12.594], [3.704, 5.684, 15.68], [3.38, 7.699, 11.41], [8.81, 1.605, 11.145], [5.107, 3.628, 11.346], [7.578, 5.438, 10.752], [2.338, 2.895, 6.264], [5.106, 0.344, 11.582], [3.689, 6.808, 10.134], [5.981, 3.434, 9.992], [3.351, 7.867, 7.86], [0.69, 3.065, 6.132], [9.98, 10.101, 7.636], [4.397, 5.188, 6.375], [4.798, 10.19, 10.183], [5.842, 9.191, 9.418], [4.896, 5.18, 11.573], [5.934, 4.643, 6.172], [2.359, 10.478, 6.109], [3.961, 5.355, 7.943], [3.424, 9.337, 5.687], [2.252, 0.192, 7.741], [2.692, 1.472, 5.514], [4.458, 0.77, 8.949], [8.807, 7.499, 6.834], [10.143, 7.243, 7.697], [4.354, 6.725, 5.76], [0.323, 8.212, 10.064], [8.482, 3.005, 10.355], [3.903, 9.908, 16.629], [9.003, 0.622, 8.417], [7.481, 0.161, 7.987], [1.881, 7.344, 11.96], [4.055, 4.584, 23.767], [5.205, 2.833, 24.192], [8.212, 8.152, 19.95], [5.812, 2.793, 18.546], [0.324, 6.334, 18.907], [0.504, 9.581, 18.597], [10.455, 2.842, 24.196], [1.586, 9.806, 20.467], [4.635, 8.086, 18.577], [1.173, 1.076, 18.596], [2.763, 2.84, 24.143], [6.995, 4.551, 18.381], [5.526, 4.584, 22.378], [9.493, 4.713, 18.546], [1.635, 6.342, 20.568], [5.525, 8.086, 22.375], [10.452, 9.841, 24.191], [5.116, 10.087, 18.296], [8.01, 9.84, 24.141], [8.052, 8.089, 22.184], [5.526, 1.087, 22.373], [6.497, 0.951, 18.918], [2.761, 9.837, 24.138], [8.811, 2.148, 18.265], [7.123, 7.706, 18.208], [2.805, 1.092, 22.183], [0.835, 9.314, 16.482], [2.803, 8.091, 22.179], [10.265, 3.435, 16.606], [5.202, 9.836, 24.188], [5.2, 6.334, 24.19], [0.53, 6.23, 16.908], [5.547, 6.251, 18.796], [1.391, 9.842, 22.665], [2.707, 1.014, 19.997], [8.054, 4.588, 22.186], [10.451, 6.338, 24.192], [7.0, 9.7, 20.563], [8.009, 6.343, 24.141], [9.387, 10.069, 19.761], [6.644, 2.836, 22.666], [8.161, 1.146, 20.032], [1.394, 2.843, 22.667], [6.832, 6.312, 20.449], [9.354, 6.414, 20.375], [8.055, 1.092, 22.185], [0.3, 3.496, 14.186], [8.012, 2.84, 24.143], [2.87, 4.688, 20.12], [4.053, 8.085, 23.764], [9.304, 8.089, 23.769], [8.239, 4.638, 20.128], [6.64, 6.336, 22.667], [9.307, 4.588, 23.77], [2.759, 6.341, 24.134], [4.059, 1.086, 23.767], [1.892, 2.829, 20.501], [0.192, 2.936, 18.793], [6.642, 9.837, 22.666], [0.275, 8.091, 22.379], [4.066, 9.966, 20.058], [6.837, 2.941, 20.449], [4.123, 6.351, 20.253], [3.059, 9.624, 14.194], [9.307, 1.091, 23.77], [3.143, 8.113, 20.078], [0.277, 1.095, 22.38], [2.804, 4.586, 22.181], [1.389, 6.34, 22.663], [7.983, 5.152, 15.804], [6.734, 2.488, 16.638], [0.275, 4.59, 22.377], [2.37, 10.165, 12.532], [4.256, 8.576, 15.23], [9.538, 7.235, 12.064], [1.51, 4.563, 18.685], [4.514, 4.205, 19.133], [5.491, 6.194, 12.842], [3.124, 7.185, 15.583], [7.718, 0.842, 11.973], [8.846, 7.921, 15.507], [10.632, 6.318, 14.486], [9.693, 8.041, 18.429], [10.699, 7.69, 15.874], [1.757, 7.994, 18.667], [4.935, 5.629, 16.857], [3.36, 9.311, 10.873], [8.364, 3.782, 17.093], [5.954, 7.834, 15.537], [8.726, 1.276, 15.355], [10.368, 2.02, 15.312], [6.172, 1.226, 12.78], [4.1, 1.505, 18.57], [0.778, 4.827, 15.619], [2.573, 4.582, 15.765], [7.419, 8.481, 16.502], [9.861, 5.763, 9.918], [6.192, 0.787, 14.548], [2.269, -0.14, 15.74], [8.807, 6.328, 14.374], [6.316, 5.883, 15.44], [9.551, 2.903, 20.476]]}, "run_times": ["melt and quench of 2 cells with the learned potential PET-MAD, 64 runs (174 atoms): 2,351 to 6,699 s each on 4 vCPUs (AMD EPYC, Intel Xeon).", "r²SCAN relaxation, 128 runs (174 atoms): 99 to 1,350 s each on 16 vCPUs (AMD EPYC, Intel Xeon).", "HSE06 single point, 4 runs (174 atoms): 418 to 975 s each on 16 vCPUs (AMD EPYC, Intel Xeon)."]}